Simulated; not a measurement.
{"formula": "Co5Cr3O16", "space_group": "Cm", "property": "electric field gradients and quadrupole couplings", "method": {"name": "r²SCAN+U (U = 2.3 eV on Co and 1 eV on Cr)", "program": "dft", "known_error": "In our tests on 74 crystals, none a known magnet or with a U, 83 quadrupole couplings lay typically 10% from the measured ones, but small ones can be far off, and in four salts with nearly degenerate d orbitals Fe's Mössbauer splittings were mostly 1.6 to 3 times too large."}, "notes": ["The gradients are for atoms at rest. Vzz is the tensor's principal value of largest size. A coupling is the size of eQVzz/h, for the isotope's tabulated quadrupole moment Q (Stone, IAEA, INDC(NDS)-0833, 2021). A site's number counts its element's sites in the structure's order.", "The gradients are those of the magnetic state, whose order, uneven filling of the orbitals or slight distortion can give a site a gradient or an asymmetry that the structure's symmetry forbids. Where it makes a site's atoms differ, the largest is given. An NQR line leaves out the hyperfine field of that order, which would split it.", "The remaining notes are on the crystal's structure and ground state.", "r²SCAN+U can choose the wrong magnetic order, or give one to a crystal that really has none."], "caution": "Some of these results are doubtful; see the notes after them.", "structure": {"cell": {"a": 9.675, "b": 5.641, "c": 8.549, "beta": 90.34}, "sites": [["Co", "2a", 0, 0, 0], ["Co", "2a", 0.1613, 0, 0.271], ["Co", "2a", 0.4938, 0, 0.7688], ["Co", "4b", 0.4148, 0.2478, 0.4948], ["Cr", "2a", 0.6669, 0, 0.4946], ["Cr", "4b", 0.2494, 0.2525, 0.9918], ["O", "2a", 0.161, 0, 0.8832], ["O", "2a", 0.3028, 0, 0.1273], ["O", "2a", 0.3514, 0, 0.6196], ["O", "2a", 0.4985, 0, 0.3843], ["O", "2a", 0.655, 0, 0.8953], ["O", "2a", 0.8325, 0, 0.1088], ["O", "2a", 0.8305, 0, 0.6049], ["O", "2a", 0.9948, 0, 0.3931], ["O", "4b", 0.0676, 0.2859, 0.6268], ["O", "4b", 0.0897, 0.2188, 0.1293], ["O", "4b", 0.2441, 0.2476, 0.3926], ["O", "4b", 0.4088, 0.2453, 0.8889]], "relaxed_in": "r²SCAN+U (U = 2.3 eV on Co and 1 eV on Cr)", "starting_structure": "a calculated one from the Materials Project"}, "values": {"sites": {"Co1": {"Vzz_1e21_V_per_m2": 12.8, "asymmetry": 0.18, "Vzz_axis": "along c", "isotope": "59Co", "quadrupole_coupling_size_MHz": 130, "highest_NQR_line_MHz": 27.8}, "Co2": {"Vzz_1e21_V_per_m2": 1.9, "asymmetry": 0.04, "Vzz_axis": "at 68° to its shortest bond (to O)", "isotope": "59Co", "quadrupole_coupling_size_MHz": 19.3, "highest_NQR_line_MHz": 4.14}, "Co3": {"Vzz_1e21_V_per_m2": 1.08, "asymmetry": 0.83, "Vzz_axis": "along c", "isotope": "59Co", "quadrupole_coupling_size_MHz": 10.9, "highest_NQR_line_MHz": 2.17}, "Co4": {"Vzz_1e21_V_per_m2": -12.4, "asymmetry": 0.05, "Vzz_axis": "towards a neighbouring O", "isotope": "59Co", "quadrupole_coupling_size_MHz": 126, "highest_NQR_line_MHz": 27.0}, "Cr1": {"Vzz_1e21_V_per_m2": 9.5, "asymmetry": 0.08, "isotope": "53Cr", "quadrupole_coupling_size_MHz": 34.5, "highest_NQR_line_MHz": 17.3}, "Cr2": {"Vzz_1e21_V_per_m2": 5.55, "asymmetry": 0.78, "isotope": "53Cr", "quadrupole_coupling_size_MHz": 20.1, "highest_NQR_line_MHz": 11.0}, "O1": {"Vzz_1e21_V_per_m2": 7.29, "asymmetry": 0.14, "isotope": "17O", "quadrupole_coupling_size_MHz": 4.51, "highest_NQR_line_MHz": 1.35}, "O2": {"Vzz_1e21_V_per_m2": 2.24, "asymmetry": 0.82, "isotope": "17O", "quadrupole_coupling_size_MHz": 1.39, "highest_NQR_line_MHz": 0.378}, "O3": {"Vzz_1e21_V_per_m2": -4.53, "asymmetry": 0.38, "isotope": "17O", "quadrupole_coupling_size_MHz": 2.8, "highest_NQR_line_MHz": 0.819}, "O4": {"Vzz_1e21_V_per_m2": -6.12, "asymmetry": 0.01, "isotope": "17O", "quadrupole_coupling_size_MHz": 3.79, "highest_NQR_line_MHz": 1.14}, "O5": {"Vzz_1e21_V_per_m2": -3.6, "asymmetry": 0.78, "isotope": "17O", "quadrupole_coupling_size_MHz": 2.23, "highest_NQR_line_MHz": 0.612}, "O6": {"Vzz_1e21_V_per_m2": 6.33, "asymmetry": 0.16, "isotope": "17O", "quadrupole_coupling_size_MHz": 3.92, "highest_NQR_line_MHz": 1.17}, "O7": {"Vzz_1e21_V_per_m2": -5.36, "asymmetry": 0.23, "isotope": "17O", "quadrupole_coupling_size_MHz": 3.32, "highest_NQR_line_MHz": 0.985}, "O8": {"Vzz_1e21_V_per_m2": -4.68, "asymmetry": 0.05, "isotope": "17O", "quadrupole_coupling_size_MHz": 2.9, "highest_NQR_line_MHz": 0.869}, "O9": {"Vzz_1e21_V_per_m2": -5.12, "asymmetry": 0.94, "isotope": "17O", "quadrupole_coupling_size_MHz": 3.17, "highest_NQR_line_MHz": 0.846}, "O10": {"Vzz_1e21_V_per_m2": 6.64, "asymmetry": 0.99, "isotope": "17O", "quadrupole_coupling_size_MHz": 4.11, "highest_NQR_line_MHz": 1.09}, "O11": {"Vzz_1e21_V_per_m2": 3.52, "asymmetry": 0.7, "isotope": "17O", "quadrupole_coupling_size_MHz": 2.18, "highest_NQR_line_MHz": 0.606}, "O12": {"Vzz_1e21_V_per_m2": 4.17, "asymmetry": 0.7, "isotope": "17O", "quadrupole_coupling_size_MHz": 2.58, "highest_NQR_line_MHz": 0.718}}}, "ground_state": {"method": "r²SCAN+U", "program": "dft", "energy_above_hull_meV_per_atom": 218, "magnetic_order": "ferrimagnetic", "kind_of_order_is_decided_in_this_method": false}, "notes_on_the_results": {"notes": ["By Löwdin's projections, Co1's d orbitals hold 7.08 electrons, and dxy + dx²−y² − (dxz + dyz)/2 − dz² is +0.43, with z along the axis of Vzz; Co2's d orbitals hold 7.23 electrons, and dxy + dx²−y² − (dxz + dyz)/2 − dz² is +0.09, with z along the axis of Vzz; Co4's d orbitals hold 7.14 electrons, and dxy + dx²−y² − (dxz + dyz)/2 − dz² is −0.43, with z along the axis of Vzz. These counts move charge from anions to cations, so they compare only between sites with like neighbours, and to about 0.03 electron. A positive imbalance makes Vzz more positive, but uneven p orbitals, which aren't counted, often outweigh it.", "At Cr1, Cr2, O1, O2, O3, O4, O5, O6, O7, O8, O9, O10, O11 and O12, a coarser mesh of k-points may change the gradient by up to a quarter, or by 0.04 × 10²¹ V/m² where it is small.", "Where the asymmetry is near 1, Vzz's sign and axis say little.", "The remaining notes are on the crystal's structure and ground state.", "The magnetic order is undecided, since the runs disagree on how the lowest states rank.", "The electrons with a U may settle in several states, and this is the lowest that a search found in this cell.", "The crystal comes out as a metal with its U, which suits insulators: a U favours moments, and an order of charges or orbitals that would open a gap can be missed."]}, "run_times": {"this_property": ["r²SCAN+U single point with electric field gradients, 2 runs (24 atoms, spin-polarised): 3.4 min (405 k-points) and 7.0 min (972 k-points) on 16 vCPUs (AMD EPYC).", "r²SCAN+U single point (24 atoms, 384 k-points, spin-polarised): 4.5 min on 16 vCPUs (AMD EPYC).", "Together these used 4.0 vCPU-hours."]}}